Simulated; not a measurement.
{"property": "core-level binding energies and their shifts (XPS)", "surface": "AlN(0001), with OH on three in four of the top Al atoms and H₂O on the rest", "species": "NH3 (ammonia), after a reaction on the surface. It has become NH4 (with H from the slab, with no bond to the surface). Within the slab 1 O–H bond opened.", "structure_from": "r²SCAN+rVV10 in our DFT code relaxed it, after a search with a learned potential. That search was for the whole adsorbate and met this product on the way, so other products may lie lower, and the barrier to it wasn't calculated. In that functional it lies at -0.88 eV from the clean slab and the free adsorbate.", "series": ["Core levels of the products of the adsorption of the hydrides of C, N, O and F on AlN(0001), with OH on three in four of the top Al atoms and H₂O on the rest, changing the element", "Core levels of the products of the adsorption of NHx on AlN(0001), with OH on three in four of the top Al atoms and H₂O on the rest, changing the number of H", "Core levels of the products of the adsorption of NH3 on hydroxylated (0001) faces of semiconductors, changing the compound", "Core levels of the products of the adsorption of NH3 on AlN(0001), changing how the surface is ended"], "slab": "The slab was cut from the bulk crystal, with 4 bilayers, and H on three in four of the back's N atoms, which fills its bands. The lowest 2 bilayers and those H are held. The top's arrangement is the lowest in DFT of several that annealing with the learned potential PET-MAD-S proposed. Here its cell has 49 N, 48 Al, 27 H and 12 O in all, on 1.00 nm², which makes 1.00 of the added species per nm². The slab is undoped, so the field of the crystal's spontaneous polarisation isn't screened by carriers. Its lowest empty level lies at its back, which narrows its gap and can take an adsorbate's electron. The clean face is metastable, as a rearranged form of a slab of 132 atoms lies about 2.1 eV lower in r²SCAN+rVV10.", "definition": "A binding energy is the energy that takes one electron out of that atom's core shell, with the other electrons relaxed and the nuclei held, as in the main line of an X-ray photoelectron spectrum (XPS). It counts from the clean face's vacuum level, with the substrate's own lines held where they are on the clean face, as spectra are aligned in practice. A measured spectrum counts from the sample's Fermi level, and so lies several eV lower, so it's the distances between the lines here, the substrate's included, that compare with one. A shift is this line less the other, so that a positive one is a higher binding energy. Its initial-state part is the change in the depth of the shell's Kohn–Sham level without a hole, and its final-state part is the rest, which is negative where the hole is better screened. Satellites, multiplets and vibrations are left out.", "method": "Plane-wave PAW DFT in VASP 6.6.1, in r²SCAN, HSE06 and PBEsol, all on that one structure, with a cutoff of 450 eV, real-space projectors, Gaussian smearing of 0.05 eV, the Γ point, and the Coulomb kernel cut off across the vacuum. The PAW files are N_GW, Al_GW, H and O. Each energy is the difference of two self-consistent total energies, with and without the hole (ΔSCF). The hole is spherical and has no spin, and the rest of the core is frozen. The runs have no spin. The electron leaves the slab. Our own classical correction turns the thin slab, with a hole in every cell, into a thick solid with one hole. It treats the hole as a charge in a layered dielectric (after Komsa and Pasquarello, Phys. Rev. Lett. 110, 095505, 2013), whose permittivity is the slab's own answer to a field in r²SCAN. With a hole the bands' fillings are held, with few or no empty bands, so VASP's warnings of too few bands and of their order are expected. The energy is minimised until a step gains under 3 meV, or for at most 16 steps (twice, if those still gain over 30), in PBEsol from the ground state's orbitals, and then in each other functional from the last one's. That aims at the state which grows out of the ground state, though where the hole pulls an empty level down, electrons can drift into it. Charges are Bader's, from critic2, and count the hole's own. They're only a rough guide to a shift, since a hole makes its atom's basin swell, and the border between two atoms of one element moves easily. So a species' gain of Bader electrons overstates what the hole draws from the slab, most of all where its atom is bonded to the surface. A bond here is a distance within about 0.4 Å of the sum of two covalent radii.", "scale": "The calculation gives only differences, so each functional is made to match one measured line of each element, which no shift depends on: N 1s at 405.52 eV in NH3 gas (as given by Jana and Herbert, 2023); O 1s at 539.9 eV in H2O gas (as given by Ozaki et al., 2016); Al 2p3/2 at 72.7 eV from the Fermi level in aluminium (as given by Preobrajenski et al., 2021), with HSE06 made to match r²SCAN on AlCl3 gas instead. ", "known_errors": "Our lab check was on OH, water and small molecules on oxides, half of them on TiO₂. r²SCAN missed 14 measured shifts between two lines of one element in one sample by 0.30 eV on average, or 11% of their mean size (HSE06 by 0.31 eV and PBEsol by 0.29 eV), and by 1.1 at most, and had the right sign in 14 of the 14 of 0.2 eV or more. It missed 4 distances between lines of unlike elements by 0.34 eV on average, or 0.16% (HSE06 by 0.26 eV and PBEsol by 0.53 eV), and by 0.5 at most. That met our own marks. It had no case like this one, with such a species on this sort of substrate, so these values' errors may be larger. The scale of Al is set in a metallic crystal, and carries over to other materials less well. On such scales r²SCAN's binding energies of gases were off from measurements by -0.1 to +0.1 eV for Sn, -1.2 to -0.3 eV for Ti, -1.1 to -0.3 eV for Cr, +0.3 to +0.4 eV for Fe and +0.2 to +0.9 eV for Co (at most 0.3%), and no other element was tested. A distance between such a line and another element's has that error too, and shifts between like compounds should be surer. On the molecules by which we chose the PAW files, r²SCAN's shifts differed on average from those of all-electron PySCF, whose whole core relaxes, by 0.04 eV for N (1%; 8 molecules; 0.02 eV in the final-state part alone), 0.03 eV for O (2%; 8 molecules; 0.05 eV in the final-state part alone) and 0.15 eV for Al (6%; 6 molecules; 0.09 eV in the final-state part alone). In tests on a few insulators and semiconductors, a line moved by 0.03 eV on average and 0.16 at most with the holes twice as far apart, at the same coverage (21 holes, in PBEsol); by 0.03 eV on average and 0.10 at most with a thicker slab (9 holes, in PBEsol); by 0.01 eV on average and 0.08 at most with a finer k-mesh (15 holes, in PBEsol); by 0.03 eV on average and 0.13 at most with a cutoff of 600 eV and exact projectors (9 holes, in r²SCAN). Between our thin slabs of one compound, the distance of the substrate's own lines from each other varies by up to about 0.4 eV (0.7 in SrTiO₃). No shift of a surface species from a free molecule was checked against measurements, and such a one also has the error of the face's vacuum level. The lines are for this coverage, and include the field of the species in the other cells. In three PBEsol tests outside metals, a quarter of the coverage moved a line by 0.14 to 0.37 eV, or 14 to 27% of the species' change to the vacuum level. A line also depends on its structure: bonds 0.02 Å shorter moved one molecule's Hf 4f by 0.22 eV.", "substrate": {"about": "Its own lines are of a hole on one atom near the clean slab's middle, which is only 5 Å under its outermost atoms, moved by their initial-state shifts to the mean of that element's atoms there.", "doubt": "This polar slab has a field of its own, which tilted the inner levels by about 0.38 eV a bilayer in a PBEsol test of one ending. That lowers the top's lines against the substrate's own by roughly 0.55 eV, which isn't taken out, and can be most of a shift.", "binding_energy_eV": {"Al 2p3/2": {"r²SCAN": 78.52, "HSE06": 78.49, "PBEsol": 78.33}, "N 1s": {"r²SCAN": 401.79, "HSE06": 401.89, "PBEsol": 401.9}}, "standard_deviation_of_those_atoms'_levels_in_r²SCAN_eV": {"Al": 0.2, "N": 0.04}, "electronic_permittivity_in_the_slab's_middle_in_r²SCAN": 4.3, "change_of_the_vacuum_level_from_the_clean_face's_in_r²SCAN_eV": -0.82}, "lines": [{"line": "N 1s", "atom": "N1", "which_is": "N in NH4 (which has no bond to the surface), bonded to 4 H", "atoms_like_it_with_itself": 1, "bond_lengths_ang": {"H": [1.01, 1.04, 1.05, 1.08]}, "hydrogen_bonds": ["donated to O, 1.51 Å from the H", "donated to O, 1.76 Å from the H", "donated to O, 1.70 Å from the H"], "height_over_the_clean_face's_outermost_heavy_atom_ang": 1.7, "binding_energy_eV": {"r²SCAN": 406.02, "HSE06": 406.11, "PBEsol": 405.85}, "shifts": [{"from": "the substrate's own line", "eV": {"r²SCAN": 4.23, "HSE06": 4.22, "PBEsol": 3.95}, "initial-state_part_in_r²SCAN_eV": 2.29, "final-state_part_in_r²SCAN_eV": 1.94}, {"from": "free NH3's N bonded to 3 H", "eV": {"r²SCAN": 0.5, "HSE06": 0.59, "PBEsol": 0.33}, "initial-state_part_in_r²SCAN_eV": 2.17, "final-state_part_in_r²SCAN_eV": -1.67}], "in_r²SCAN": {"bader_charge_without_and_with_the_hole_e": [-1.36, -1.36], "species'_gain_of_bader_electrons_with_the_hole": 0.21, "correction_for_the_hole's_images_already_included_eV": 3.58}}, {"line": "O 1s", "atom": "O2", "which_is": "surface O bonded to H and Al", "atoms_like_it_with_itself": 1, "bond_lengths_ang": {"H": [0.98], "Al": [1.75]}, "hydrogen_bonds": ["donated to O, 1.81 Å from the H", "accepted from N, 1.51 Å from the H"], "height_over_the_clean_face's_outermost_heavy_atom_ang": 0.0, "binding_energy_eV": {"r²SCAN": 536.04, "HSE06": 536.0, "PBEsol": 536.0}, "in_r²SCAN": {"bader_charge_without_and_with_the_hole_e": [-1.48, -0.87], "correction_for_the_hole's_images_already_included_eV": 3.28}}], "agreement_of_the_functionals": {"shifts_whose_sign_they_agree_on": 2, "shifts_whose_sign_they_disagree_on": 0, "their_mean_span": "0.27 eV, or 12% of the shifts' mean size"}, "clean_face's_top_atoms'_binding_energies_in_r²SCAN_eV": ["O bonded to H and Al, 0.0 Å deep: 536.32", "N bonded to 4 Al, 2.4 Å deep: 401.63", "O bonded to 2 H and Al, 0.0 Å deep: 538.47"], "structure": {"about": "In Å, with z along the outward normal. The atoms with lines are numbered, and the rest of the species and the slab's nearest atoms follow.", "cell_ang": [[10.752, 0.0, 0.0], [-5.376, 9.311, 0.0], [0.0, 0.0, 24.0]], "atoms": ["N1 0.00 0.00 0.00", "O2 0.77 1.74 -1.70", "H 0.44 0.82 -0.55", "H -0.98 0.00 -0.33", "H 0.43 -0.85 -0.43", "H 0.10 0.05 1.00", "H 0.76 2.69 -1.46", "O 0.93 -1.90 -1.66", "Al 0.73 1.49 -3.43", "O -2.11 -0.23 -1.67", "H -2.23 -1.17 -1.46", "H 1.85 -2.15 -1.43", "O 0.79 4.49 -1.69", "N -0.18 3.03 -4.06", "H 3.62 1.72 -1.51", "N 2.52 1.46 -4.07", "O 3.64 2.75 -1.69", "N -0.14 -0.10 -3.99", "Al 0.77 -1.67 -3.41", "O 3.54 0.20 -1.70", "Al -1.96 -0.11 -3.43", "H 1.60 4.87 -1.33", "H 0.66 -4.00 -1.29", "H -4.01 0.79 -1.34", "O -2.27 3.07 -1.71", "Al 0.75 4.57 -3.45", "H -1.43 -3.54 -1.21", "Al 3.44 2.99 -3.52", "Al -1.97 3.02 -3.53", "O -2.14 -3.09 -1.69"]}, "run_times": ["the ground state of a slab in VASP, in PBEsol and then r²SCAN and then HSE06, with its answer to a field (136 atoms): 690 s on 16 vCPUs (AMD EPYC).", "a core hole of a slab in VASP, in PBEsol and then r²SCAN and then HSE06, 2 runs (136 atoms): 392 to 427 s each on 16 vCPUs (AMD EPYC, Intel Xeon)."]}